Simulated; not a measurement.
{"formula": "SrCuZn2Ga", "space_group": "Imm2", "property": "electric field gradients and quadrupole couplings", "method": {"name": "r²SCAN", "program": "dft", "known_error": "In our tests on 74 crystals, 83 quadrupole couplings of various elements lay typically 10% from the measured ones, and within 25% four times in five, though small ones can be far off."}, "notes": ["The gradients are for atoms at rest. Vzz is the tensor's principal value of largest size. A coupling is the size of eQVzz/h, for the isotope's tabulated quadrupole moment Q (Stone, IAEA, INDC(NDS)-0833, 2021). A site's number counts its element's sites in the structure's order."], "caution": "Some of these results are doubtful; see the notes after them.", "values": {"sites": {"Sr": {"Vzz_1e21_V_per_m2": 1.98, "asymmetry": 0.28, "isotope": "87Sr", "quadrupole_coupling_size_MHz": 14.6, "highest_NQR_line_MHz": 2.42}, "Cu": {"Vzz_1e21_V_per_m2": 1.56, "asymmetry": 0.01, "Vzz_axis": "along b", "isotope": "63Cu", "quadrupole_coupling_size_MHz": 8.3, "highest_NQR_line_MHz": 4.15}, "Zn1": {"Vzz_1e21_V_per_m2": 1.64, "asymmetry": 0.18, "isotope": "67Zn", "quadrupole_coupling_size_MHz": 4.84, "highest_NQR_line_MHz": 1.44}, "Zn2": {"Vzz_1e21_V_per_m2": -1.11, "asymmetry": 0.16, "isotope": "67Zn", "quadrupole_coupling_size_MHz": 3.28, "highest_NQR_line_MHz": 0.977}, "Ga": {"Vzz_1e21_V_per_m2": 2.91, "asymmetry": 0.93, "isotope": "69Ga", "quadrupole_coupling_size_MHz": 12.0, "highest_NQR_line_MHz": 6.82}}}, "structure": {"cell": {"a": 4.288, "b": 4.296, "c": 10.532}, "sites": [["Sr", "2a", 0, 0, 0], ["Cu", "2a", 0, 0, 0.3748], ["Zn", "2a", 0, 0, 0.6157], ["Zn", "2b", 0, 0.5, 0.2538], ["Ga", "2b", 0, 0.5, 0.756]], "relaxed_in": "r²SCAN", "starting_structure": "a calculated one from the Alexandria database"}, "ground_state": {"method": "r²SCAN", "program": "dft", "energy_above_hull_meV_per_atom": 67, "magnetic_order": "none"}, "notes_on_the_results": {"notes": ["By Löwdin's projections, Cu's d orbitals hold 9.76 electrons, and dxy + dx²−y² − (dxz + dyz)/2 − dz² is −0.01, with z along the axis of Vzz. These counts move charge from anions to cations, so they compare only between sites with like neighbours, and to about 0.03 electron. A positive imbalance makes Vzz more positive, but uneven p orbitals, which aren't counted, often outweigh it.", "At Sr, Zn1, Zn2 and Ga, a coarser mesh of k-points may change the gradient by up to a quarter, or by 0.04 × 10²¹ V/m² where it is small.", "Where the asymmetry is near 1, Vzz's sign and axis say little."]}, "run_times": {"this_property": ["r²SCAN single point with electric field gradients (5 atoms, 4,000 k-points): 34 s on 16 vCPUs (AMD EPYC).", "r²SCAN single point with electric field gradients (5 atoms, 1,944 k-points): 60 s on 4 vCPUs (AMD EPYC).", "r²SCAN single point (5 atoms, 864 k-points): 34 s on 4 vCPUs (AMD EPYC).", "Together these used 15 vCPU-minutes."]}}